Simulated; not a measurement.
{"formula": "Ag2Cr3NbS8", "space_group": "C2", "property": "band gap and magnetic moments under pressure", "method": {"name": "r²SCAN, from cells of slightly less and more volume with the shape and atoms relaxed, at 0 K", "program": "dft", "known_error": "In our tests of r²SCAN on nine mostly stiff crystals without moments, the gap's dE/d ln V was on average 1.0 eV from the measured one and its dE/dP 7 meV per GPa, though a soft crystal's error per GPa can be many times that, and those tests say nothing of a magnet's slopes."}, "notes": ["The remaining notes are on the crystal's structure and ground state.", "r²SCAN can choose the wrong magnetic order, or give one to a crystal that really has none."], "caution": "Some of these results are doubtful; see the notes after them.", "structure": {"cell": {"a": 12.443, "b": 7.289, "c": 7.247, "beta": 124.69}, "sites": [["Ag", "4c", 0.1299, 0, 0.8757], ["Cr", "2a", 0, 0.4804, 0], ["Cr", "4c", 0.2494, 0.2348, 0.4968], ["Nb", "2b", 0, 0.5196, 0.5], ["S", "4c", 0.0083, 0.719, 0.2501], ["S", "4c", 0.0158, 0.2645, 0.2657], ["S", "4c", 0.2342, 0.4863, 0.2673], ["S", "4c", 0.2386, 0.4806, 0.712]], "relaxed_in": "r²SCAN", "starting_structure": "a calculated one from the Materials Project"}, "values": {"gap_slope_with_pressure_meV_per_GPa": -4.2, "gap_slope_with_log_volume_eV": 0.36, "least_direct_gap_slope_with_log_volume_eV": 0.36, "log_moment_slope_with_log_volume": 0.42, "hydrostatic_bulk_modulus_GPa": 84.2}, "ground_state": {"method": "r²SCAN", "program": "dft", "energy_above_hull_meV_per_atom": 12, "band_gap_eV": 0.17, "magnetic_order": "ferromagnetic", "kind_of_order_is_decided_in_this_method": false}, "notes_on_the_results": {"notes": ["With 1% less and more volume (steps of 0.01 in ln V), and the shape and atoms relaxed, in the same magnetic order, the pressure changes by +0.86 and −0.82 GPa, which is a bulk modulus of 84.2 GPa. Each 1% of volume changes a by 0.33%, b by 0.34% and c by 0.32%, and the angles too.", "The r²SCAN gap changes by −3 meV when squeezed and by +4 meV when stretched, so dE/d ln V is 0.36 eV and dE/dP is −4.2 meV per GPa.", "The gap stays direct, so the least direct gap has nearly the same slope.", "The integral of the spin density's size, which is 0.75 μB per atom, changes by −0.41% when squeezed and by +0.42% when stretched, so d ln m/d ln V is 0.42. The net moment doesn't change.", "A slope of under 1 eV in the volume is within the method's error, so even its sign is unsure.", "The remaining notes are on the crystal's structure and ground state.", "The magnetic order is undecided, since the lowest states are too close to rank with confidence.", "The gap depends on the order: in r²SCAN and on the same k-points, another state, with opposed spins and no net moment, has a gap that is 0.06 eV wider.", "Calculated moments can open a gap as narrow as this crystal's in one that is really a metal, as r²SCAN's do in TaSe₂, though a real gap may also be wider."]}, "run_times": {"this_property": ["r²SCAN relaxation in a fixed cell, 7 runs (14 atoms, 5×5×5 k-mesh, spin-polarised): from 22 s (1 step) to 70 s (5 steps) on 16 vCPUs (AMD EPYC), summing to 6.0 min.", "r²SCAN single point with band energies, 3 runs (14 atoms, 5×5×5 k-mesh, bands at 142 k-points, spin-polarised): 44 to 63 s each on 16 vCPUs (AMD EPYC), summing to 2.7 min.", "Together these used 2.3 vCPU-hours."]}}